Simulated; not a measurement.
{"formula": "Y3NiAl5", "space_group": "P-62m", "property": "plasma frequency and Fermi velocity", "method": {"name": "r²SCAN", "program": "The DFT code and BoltzTraP2 26.3.1", "known_error": "In our tests on 28 metals, its plasma frequencies missed the measured ones by 13% in the median and were mostly too high, most of all in the magnets Fe and FeSn, at 1.7 and 2.6 times the measured."}, "notes": ["BoltzTraP2 interpolated the bands from 231 irreducible k-points. The sums over the Fermi surface are at 300 K, without spin–orbit coupling. The plasma frequency is Drude's, unscreened. All electrons are taken to have one mean free path λ, which isn't calculated. Correlations that make electrons heavier are left out."], "values": {"plasma_frequency_eV": 3.04, "rms_fermi_velocity_1e5_m_per_s": 4.84, "resistivity_times_mean_free_path_1e-16_ohm_m2": 26.9, "lowest_plasma_frequency_eV": 2.7, "highest_plasma_frequency_eV": 3.2, "resistivity_times_mean_free_path_along_best_axis_1e-16_ohm_m2": 25.8, "resistivity_times_mean_free_path_along_worst_axis_1e-16_ohm_m2": 29.6}, "structure": {"cell": {"a": 6.96, "c": 4.297}, "sites": [["Y", "3f", 0.4025, 0, 0], ["Ni", "1a", 0, 0, 0], ["Al", "2d", "1/3", "2/3", 0.5], ["Al", "3g", 0.7712, 0, 0.5]], "relaxed_in": "r²SCAN", "starting_structure": "a calculated one from the Open Quantum Materials Database"}, "ground_state": {"method": "r²SCAN", "program": "dft", "energy_above_hull_meV_per_atom": 4, "magnetic_order": "none"}, "notes_on_the_results": {"notes": ["The plasma frequency is 3.20 eV in the ab plane and 2.70 along c, with a root mean square of 3.04. On their own k-mesh, these sums have 0.30 states per eV and atom at the Fermi level.", "The resistivity times λ is 25.8 × 10⁻¹⁶ Ω m² in the ab plane and 29.6 along c, with a harmonic mean of 26.9."]}, "run_times": {"this_property": ["r²SCAN single point with band energies, 2 runs (9 atoms, 324 k-points): 18 s (bands at 48 k-points) and 23 s (bands at 112 k-points) on 4 vCPUs (AMD EPYC).", "r²SCAN single point with band energies, 3 runs (9 atoms, 324 k-points): from 11 s to 14 s (both of those: bands at 320 k-points) on 16 vCPUs (AMD EPYC), summing to 38 s.", "BoltzTraP2, band interpolation and Boltzmann transport, 3 runs (9 atoms, 6 bands): from 3 s (48 irreducible k-points) to 4 s (231 irreducible k-points) on 4 vCPUs (Intel Xeon), summing to 11 s.", "Together these used 14 vCPU-minutes."]}}